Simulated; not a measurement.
{"formula": "BaAu2P4", "space_group": "Fddd", "property": "barrier to an ion's migration", "of": {"ion": "Ba", "charge": 2, "mechanism": "vacancy", "path": "the easiest that leads in all three directions"}, "method": {"name": "r²SCAN in a supercell, on paths from nudged elastic bands in the learned potential PET-MAD", "program": "The DFT code, with UPET 0.3.1 and ASE 3.30 for the paths", "known_error": "For doubly charged ions in crystals without moments we have compared only four barriers with measurements, which plain r²SCAN missed by 0.1 to 0.3 eV, three of them too low; the highest of those barriers is about 2.7 eV."}, "notes": ["The barrier is the least energy, above the lowest form of one isolated vacancy, at which the hops that were found join into one network in three directions. The energy to make the vacancy, its binding to other defects, and zero-point motion are left out.", "The supercell has 112 atoms and repeats every 11.1 Å, with the crystal's lattice held. The vacancy is made by removing Ba²⁺, against a uniform background charge, so no polaron goes with it.", "The potential's own figures and the size corrections come from structures that the learned potential PET-MAD relaxed and DFT didn't. The potential was trained on r²SCAN, and has no notion of charge.", "Each energy has its own size correction, for the strain between the defect and its periodic copies, which the potential finds in a cell of 224 atoms. By a sum over point charges, the charge's interaction with its copies makes the barrier too low by about 0.4 eV divided by the static permittivity, which wasn't calculated.", "The search follows a limited number of forms and hops, and can miss a lower path.", "Fixed settings of the search for hops, unless a run says otherwise: BFGS relaxes the defect's forms to 0.015 eV/Å or for 150 steps, whichever comes first. Each hop is first relaxed halfway along, in up to 5 of the roomiest ways past the atoms in between. Only hops that may bear on a barrier, and a few more, get a band, by one of those ways. Another way gets one only if its middle lies below that band's top, so a lower way can be missed. A band starts with 5 to 9 images between its ends, and has springs of 1 eV/Å² and the improved tangent. FIRE moves it to 0.3 eV/Å or for 25 steps, and then, with its top image climbing and looser limits for the others, to 0.04 eV/Å or for 80 steps. A band that passes a resting place is split there. A top image that hasn't settled is then moved on its own, by BFGS. A hop is given up if its ends relax to other places, if over 0.12 eV/Å is left on its top image, or if an atom jumps over 2.2 Å between images. In a larger cell BFGS relaxes each form and saddle to 0.01 eV/Å or for 110 steps, with a saddle kept from moving along its unstable mode, or along its band if none is found. It counts as lost there if its fastest atom's distance to one of its 4 nearest neighbours changes by over 0.3 Å. Any band still running 120 minutes into the search is stopped, and so is any relaxation at 180 minutes.", "Fixed settings of the denser bands in PET-MAD: up to 12 hops that still have no saddle, and may decide the easiest path or the barrier that was asked for, get such bands from two starts, and keep the lower. Those have 7 to 35 images between their ends, whatever number the run has set, and springs of 5 eV/Å². FIRE moves them whole for up to 250 steps, and only then do their top images climb, by BFGS. They are given up 220 minutes into the search, and in this potential the search's other two limits on time are 180 minutes longer than usual.", "Fixed settings of DFT's correction of a hop: it takes up to 10 quasi-Newton steps, which start from the potential's force constants and move no atom over 0.2 Å. They end once the next is predicted to change the energy by under 0.02 eV, or 0.06 after the last that is allowed, and that change is added. A saddle whose first forces reach 0.15 eV/Å (rms) is also tested by a step off it, if any step is left.", "The values leave out spin–orbit coupling."], "caution": "The crystal's structure or ground state is in some doubt; see the notes after the results.", "values": {"barrier_in_all_three_directions_eV": 3.05, "hops_calculated_in_DFT": [{"between": "two Ba sites", "length_Å": 6.23, "direction": "along ⟨111⟩", "saddle_above_the_lowest_form_eV": 3.05}], "neighbours_of_the_moving_ion": {"at_the_limiting_saddle": "6 P at 3.01 to 3.30 Å and 2 Au at 3.29 Å", "nearest_other_atom_there": "P at 3.62 Å", "nearest_P_there_had_they_not_moved": "2.48 to 3.47 Å", "nearest_P_when_it_is_on_its_lattice_site": "8 at 3.49 to 3.94 Å"}, "size_correction_in_the_barrier_eV": 0.23, "by_the_learned_potential_alone": {"barrier_in_all_three_directions_eV": 2.55, "energies_along_the_limiting_hop_without_size_correction_eV": [0.0, 0.6, 1.51, 2.01, 2.1, 2.32, 2.03, 2.01, 1.63, 0.37, 0.0], "limiting_hop_bows_by_Å": 0.7}}, "structure": {"origin_choice": 2, "cell": {"a": 6.456, "b": 9.061, "c": 22.313}, "sites": [["Ba", "8a", 0.125, 0.125, 0.125], ["Au", "16g", 0.125, 0.125, 0.2892], ["P", "32h", 0.0638, 0.0116, 0.546]], "relaxed_in": "r²SCAN", "starting_structure": "a measured one from the Crystallography Open Database"}, "ground_state": {"method": "r²SCAN", "program": "dft", "energy_above_hull_meV_per_atom": 0, "magnetic_order": "none"}, "notes_on_the_results": {"notes": ["On the potential's vacancy and saddle, r²SCAN found forces of 0.11 eV/Å (rms). Relaxing them in r²SCAN moved atoms by up to 0.16 Å. That took 2 steps for the vacancy and 2 steps for the saddle.", "Of 4 candidate hops, the potential has a finished band for 3. With no correction for the cell's size, it has the limiting hop's top at 2.32 eV. The lowest hops that this calculation left to the potential are one of 5.56 Å along ⟨110⟩, with its top at 2.61 eV; one of 6.46 Å along a, at 3.37 eV. Those with no finished band include one of 7.73 Å, whose roughly relaxed middle lies at 3.33 eV (though its saddle is probably over 3.43).", "The easiest path, which crosses the crystal in the ab plane, takes 2.73 eV, by a calculation that rests partly on structures which only the potential relaxed.", "In the supercell the potential has 2.61 eV for the saddle that limits its own easiest path, and on the same structures, with no atom moved, a second potential, PET-OMat, has 2.72 eV.", "The remaining notes are on the crystal's structure and ground state.", "In r²SCAN, a gap as narrow as this crystal's is often half the real one, or less."]}, "run_times": {"this_property": ["The learned potential PET-MAD, relaxations and nudged elastic bands for a vacancy's hops, then single points of the smaller cell in PET-OMat (111 atoms, at least 3 paths, minima and saddles relaxed again with 223 atoms): 13 min on 16 vCPUs (AMD EPYC).", "The learned potential PET-MAD, finite-difference Hessian to precondition DFT's steps, 2 runs (111 atoms): 82 s to 2.4 min each on 4 vCPUs.", "r²SCAN single point, 6 runs (111 atoms, 3 k-points, charged cell): 18 to 34 s each on 16 vCPUs, summing to 2.7 min.", "Together these used 4.3 vCPU-hours."]}}